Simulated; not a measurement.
{"formula": "TmNi2P2", "space_group": "I4/mmm", "property": "Bader charges", "method": {"name": "r²SCAN, with Bader's analysis of the density", "program": "our DFT code", "known_error": "In our tests on ten compounds of lanthanides with 4f in the core, our DFT code's charge on the lanthanide was 0.03 to 0.08 e higher than VASP's, and no other element's differed by more."}, "notes": ["A Bader charge is not an oxidation state: in a salt it's usually smaller, and in an alloy it also counts how the atoms share the space.", "Our own script averages the atoms' charges, and gives any maximum of the density on a bond between two like atoms of a non-metal or metalloid to those atoms.", "Electrons between the atoms, as in an electride, count as an atom's unless the density has a maximum there.", "The remaining notes are on the crystal's structure and ground state.", "Tm is calculated as trivalent, with its 4f electrons held in the core, so their moment and levels are left out. Its PAW file is pslibrary's, regenerated with an added f projector that was set by agreement with VASP."], "values": {"mean_charges_e": {"Tm": 1.69, "Ni": -0.06, "P": -0.79}, "mean_basin_volumes_Å3": {"Tm": 13.8, "Ni": 11.2, "P": 15.8}}, "structure": {"cell": {"a": 3.828, "c": 9.248}, "sites": [["Tm", "2a", 0, 0, 0], ["Ni", "4d", 0, 0.5, 0.25], ["P", "4e", 0, 0, 0.3773]], "relaxed_in": "r²SCAN", "starting_structure": "a calculated one from the Materials Project"}, "ground_state": {"method": "r²SCAN", "program": "our DFT code", "energy_above_hull_meV_per_atom": 0, "magnetic_order_without_4f_moments": "none"}, "run_times": {"this_property": ["Our DFT code, r²SCAN single point with Bader charges (5 atoms, 1,600 k-points): 13 s on 4 vCPUs (AMD EPYC)."]}}